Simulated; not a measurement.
{"formula": "CoAl2Cr3S8", "space_group": "R3m", "property": "phonon spectrum", "method": {"name": "harmonic phonons by finite displacements in r²SCAN", "program": "The DFT code for the forces and phonopy 4.13 for the interpolation, with our own scripts for the force constants and sums", "known_error": "In our tests of r²SCAN on magnetic insulators, mostly with a U, the highest optical frequency at Γ, without any longitudinal shift, was typically 1% from the measured one and at worst 35% (17 crystals), and the entropy, which lacks the spins' part, up to 22% too low (4)."}, "notes": ["The force constants are from frozen waves at 4 distinct wavevectors, on a superlattice that is at least 14 Å across.", "The LO–TO splitting is from Born charges and ε∞ found by perturbation theory with PBEsol+U, on the crystal as relaxed in PBEsol+U, with a U of 3.32 eV on Co and 2.8 eV on Cr, so the longitudinal modes and the highest frequency are less sure than the rest.", "The optical frequencies at Γ are without the shift of the longitudinal modes.", "The sums over the modes are given whether or not the crystal survives to each temperature, and leave out anharmonicity, thermal expansion and the spins' part.", "An instability between the calculated wavevectors could be missed, as could a weak one to a uniform strain.", "The Debye temperature is that of a Debye spectrum with the same mean frequency, and can lie far from the usual one, which rests on the sound waves.", "The dispersion's lines are in the reciprocal axes of the conventional cell, and run from Γ up to the wave that doubles the primitive cell. A point with * is interpolated, which is least sure for the lowest branches, and can make a real mode imaginary. At ζ = 0 the longitudinal modes have their shift for that direction.", "Wavevectors q are in the reciprocal axes of the conventional cell.", "The remaining notes are on the crystal's structure and ground state.", "r²SCAN's large moments can open a gap in a chalcogenide or pnictide of Fe, Co or Ni that is really a metal, as FeSe is, though a real gap may also be over twice as wide.", "r²SCAN can choose the wrong magnetic order, or give one to a crystal that really has none."], "structure": {"cell": {"a": 7.009, "c": 17.327}, "sites": [["Co", "3a", 0, 0, 0], ["Al", "3a", 0, 0, 0.2532], ["Al", "3a", 0, 0, 0.6356], ["Cr", "9b", 0.1706, 0.8294, 0.4605], ["S", "3a", 0, 0, 0.3851], ["S", "3a", 0, 0, 0.8689], ["S", "9b", 0.1586, 0.8414, 0.7156], ["S", "9b", 0.1777, 0.8223, 0.2107]], "relaxed_in": "r²SCAN", "starting_structure": "a calculated one, made by putting other elements into a structure from the Materials Project or the Crystallography Open Database and relaxing it with the learned potential PET-OMat"}, "values": {"has_imaginary_modes": false, "highest_frequency_cm-1": 448, "optical_frequencies_at_gamma_cm-1": [132, 132, 140, 140, 142, 158, 174, 174, 180, 202, 202, 223, 223, 237, 245, 245, 264, 264, 267, 309, 309, 309, 311, 313, 313, 315, 320, 320, 329, 329, 343, 376, 392, 392, 392, 401, 412, 412, 415], "highest_longitudinal_frequency_at_gamma_cm-1": 444, "frequencies_at_zone_boundary_cm-1": {"q = (0, 0, 3/2)": [68, 68, 119, 119, 134, 149, 149, 161, 176, 176, 182, 203, 207, 215, 215, 241, 241, 249, 249, 251, 266, 266, 282, 285, 285, 299, 314, 314, 323, 323, 323, 334, 334, 346, 372, 372, 373, 396, 405, 412, 412, 445], "q = (1/2, 0, 1/2)": [80, 87, 104, 112, 133, 140, 148, 155, 169, 179, 188, 197, 211, 211, 217, 232, 238, 250, 252, 262, 263, 269, 285, 292, 294, 301, 308, 312, 322, 325, 327, 332, 336, 341, 369, 372, 377, 391, 409, 411, 414, 443], "q = (0, 1/2, 1)": [94, 105, 117, 119, 142, 156, 158, 165, 167, 180, 188, 188, 198, 217, 223, 232, 235, 242, 243, 249, 268, 271, 285, 291, 295, 304, 310, 312, 315, 322, 324, 338, 341, 354, 368, 370, 380, 381, 392, 406, 409, 448]}, "dispersion_cm-1": {"(ζ, 0, 0)": {"ζ = 0": [0, 0, 0, 132, 133, 140, 140, 142, 158, 174, 174, 180, 202, 202, 223, 223, 237, 245, 245, 264, 267, 267, 309, 309, 311, 311, 313, 313, 315, 320, 322, 329, 340, 343, 376, 392, 392, 393, 401, 413, 415, 432], "ζ = 3/4*": [70, 89, 121, 121, 137, 142, 150, 151, 167, 169, 175, 201, 213, 214, 228, 236, 239, 247, 248, 256, 258, 267, 281, 289, 296, 303, 314, 315, 321, 323, 323, 331, 336, 347, 371, 374, 378, 393, 401, 411, 413, 442], "ζ = 3/2": [94, 105, 117, 119, 142, 156, 158, 165, 167, 180, 188, 188, 198, 217, 223, 232, 235, 242, 243, 249, 268, 271, 285, 291, 295, 304, 310, 312, 315, 322, 324, 338, 341, 354, 368, 370, 380, 381, 392, 406, 409, 448]}, "(ζ, ζ, 0)": {"ζ = 0": [0, 0, 0, 132, 133, 140, 140, 142, 158, 174, 174, 180, 202, 202, 223, 223, 237, 245, 245, 264, 267, 267, 309, 309, 311, 311, 313, 313, 315, 320, 322, 329, 340, 343, 376, 392, 392, 393, 401, 413, 415, 432], "ζ = 1/3*": [96, 104, 118, 129, 130, 140, 151, 158, 165, 176, 190, 197, 211, 215, 221, 231, 235, 244, 252, 254, 261, 268, 281, 292, 294, 304, 308, 318, 319, 323, 325, 335, 338, 349, 365, 367, 380, 390, 399, 407, 412, 444], "ζ = 1/2": [94, 105, 117, 119, 142, 156, 158, 165, 167, 180, 188, 188, 198, 217, 223, 232, 235, 242, 243, 249, 268, 271, 285, 291, 295, 304, 310, 312, 315, 322, 324, 338, 341, 354, 368, 370, 380, 381, 392, 406, 409, 448]}, "(0, 0, ζ)": {"ζ = 0": [0, 0, 0, 132, 132, 140, 140, 142, 158, 174, 174, 180, 202, 202, 223, 223, 237, 245, 245, 264, 264, 270, 309, 309, 309, 311, 313, 313, 317, 320, 320, 329, 329, 356, 377, 392, 392, 392, 401, 413, 413, 444], "ζ = 3/4*": [42, 42, 101, 128, 128, 138, 148, 148, 163, 169, 169, 191, 211, 211, 231, 231, 243, 247, 247, 251, 265, 265, 293, 295, 295, 304, 317, 317, 321, 321, 322, 331, 331, 352, 374, 382, 382, 395, 402, 413, 413, 445], "ζ = 3/2": [68, 68, 119, 119, 134, 149, 149, 161, 176, 176, 182, 203, 207, 215, 215, 241, 241, 249, 249, 251, 266, 266, 282, 285, 285, 299, 314, 314, 323, 323, 323, 334, 334, 346, 372, 372, 373, 396, 405, 412, 412, 445]}}, "density_of_states": {"bin_width_cm-1": 25, "percent_of_modes": [0, 0, 1, 3, 4, 8, 7, 5, 7, 9, 8, 7, 14, 7, 5, 6, 6, 2]}, "mean_frequency_cm-1": 263, "mean_frequency_by_element_cm-1": {"Co": 165, "Al": 296, "Cr": 237, "S": 277}, "debye_temperature_of_the_mean_frequency_K": 505, "widest_gap_cm-1": 17, "branch_groups": [{"branches": 34, "range_cm-1": [0, 356], "kinetic_energy_percent": {"S": 56, "Cr": 24, "Al": 11}}, {"branches": 7, "range_cm-1": [362, 415], "kinetic_energy_percent": {"S": 63, "Al": 25, "Cr": 11}}, {"branches": 1, "range_cm-1": [432, 448], "kinetic_energy_percent": {"S": 51, "Al": 48}}], "zero_point_energy_meV_per_atom": 49.0, "vibrational_free_energy_meV_per_atom": {"50 K": 49, "100 K": 47, "200 K": 37, "298 K": 18, "600 K": -82, "1000 K": -271}, "vibrational_entropy_J_per_K_mol_atoms": {"50 K": 1.0, "100 K": 5.0, "200 K": 14.8, "298 K": 22.9, "600 K": 39.0, "1000 K": 51.4}, "isochoric_heat_capacity_J_per_K_mol_atoms": {"50 K": 2.7, "100 K": 9.6, "200 K": 18.4, "298 K": 21.6, "600 K": 24.0, "1000 K": 24.6}, "isochoric_specific_heat_at_298_K_J_per_g_K": 0.575, "mean_on_site_force_constant_N_per_m": {"Co": 110, "Al": 157, "Cr": 197, "S": 160}, "rms_displacement_along_one_axis_at_298_K_Å": {"Co": 0.087, "Al": 0.081, "Cr": 0.074, "S": 0.078}, "rms_displacement_along_one_axis_at_0_K_Å": {"Co": 0.045, "Al": 0.051, "Cr": 0.041, "S": 0.047}, "rms_displacement_by_axis_at_298_K_Å": {"Co": {"c": 0.079, "perpendicular to c": 0.09}, "Al": {"c": 0.079, "perpendicular to c": 0.082}, "Cr": {"c": 0.075, "perpendicular to c": 0.073}, "S": {"c": 0.078, "perpendicular to c": 0.077}}}, "ground_state": {"method": "r²SCAN", "program": "dft", "energy_above_hull_meV_per_atom": 0, "magnetic_order": "antiferromagnetic"}, "notes_on_the_results": {"notes": ["The zone's boundary is listed only where a wave doubles the cell. The softest mode there has 41% of its kinetic energy on S, 37% on Cr and 19% on Co, and moves the atoms mostly perpendicular to c.", "The forces are those of its calculated antiferromagnetic order at 0 K."]}, "run_times": {"this_property": ["r²SCAN single point, 84 runs (spin-polarised): from 23 s (28 atoms, 108 k-points) to 2.3 min (56 atoms, 54 k-points) on 16 vCPUs (AMD EPYC), summing to 2.4 h.", "PBEsol+U single point, 2 runs (28 atoms, 25 k-points, spin-polarised): 15 to 21 s each on 4 vCPUs (AMD EPYC).", "PBEsol+U single point, 2 runs (28 atoms, spin-polarised): 24 s (128 k-points) and 27 s (108 k-points) on 16 vCPUs (AMD EPYC).", "PBEsol+U search for the lowest filling of the orbitals (28 atoms, 4 k-points, spin-polarised, light settings): 40 s on 4 vCPUs (AMD EPYC).", "PBEsol+U relaxation (28 atoms, 32 k-points, spin-polarised, 5 steps): 27 s on 16 vCPUs (AMD EPYC).", "PBEsol+U single point with band energies, 2 runs (28 atoms, 108 k-points, spin-polarised): 35 s (bands at 29 k-points) and 36 s (bands at 37 k-points) on 16 vCPUs (AMD EPYC).", "PBEsol+U DFPT permittivity and Born charges with their ground state (28 atoms, 49 k-points, 128-point k-mesh for the field's response in a reduced basis, spin-polarised): 6.5 min on 32 vCPUs (AMD EPYC).", "phonopy, phonon spectrum and thermal properties from given force constants (14 atoms): 6 s on 4 vCPUs (AMD EPYC).", "phonopy, phonon density of states from given force constants (14 atoms): 4 s on 4 vCPUs (AMD EPYC).", "phonopy, phonon dispersion from given force constants (14 atoms): 2 s on 4 vCPUs (AMD EPYC).", "Together these used 43 vCPU-hours."]}}